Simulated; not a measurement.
{"film": "amorphous In–Ga oxide (In:Ga = 1:5)", "defect": "one added H", "series": "Added H atoms in amorphous In–Ga oxide (In:Ga = 1:5), from site to site", "method": "Plane-wave PAW DFT in our DFT code, at the one k-point (¼, ¼, ¼) and at the film's own fixed lattice. r²SCAN found the structures, with the middle of a smooth cutoff at 330 eV in the searches and then at 540 eV. HSE06, DD-PBE0 and HISS are single points at those structures, at 510 eV. DD-PBE0 has 1/ε∞ = 0.298 of exact exchange, by the film's calculated ε∞, and HISS is a double range-separated hybrid. An even number of electrons was relaxed without spin, and then tested for a lower magnetic state in r²SCAN, but in the hybrids only at saddles with a narrow gap. \"HSE06, relaxed\" is no single point, but has each structure converged again in HSE06. At each charge DFT relaxed starting structures about the site, and for a full shell that stayed there a learned potential proposed more. The lowest form at the site was taken, which needn't be the lowest in the cell. Where hops were searched, it then settled, step by step, into any lower minimum that it reaches with its electrons kept, either over less than 0.2 eV or, if that minimum is no hop away, by a way no higher than its lowest hop. Values are for the settled form unless they say otherwise. H was searched throughout one sphere, of radius 3.5 Å about an O, so its forms lie at different places. At +1 it's a hydroxyl. At −1 it was searched as H⁻ on metal, and separately as a hydroxyl beside two electrons that metals trap within 4.2 Å of the H, and a level takes the lower of those in each method unless it says otherwise. That second search mostly began by drawing two metals together as the O between them made way. It had no learned potential, hops or settling, so how fast its form arises is unknown, and charge 0 wasn't started from it. A formation energy has the Fermi level at the conduction edge, counts O from ½O₂ and H from ½H₂ at rest, and has Kumagai and Oba's correction for a charge's images. A level (q/q′) is the Fermi level at which those charges tie. Levels are counted from the same method's conduction edge in the perfect cell, with its atoms at rest, so a negative one is in the gap and a positive one in the band. That edge is at Γ, from a 2×2×2 mesh. Electrons that spread over more than a quarter of the atoms are the band's, and give no value. Atoms' shares and charges, lengths and harmonic wavenumbers are r²SCAN's. A free energy adds the ideal gas and three modes for each atom that comes or goes, and no other change in the film's vibrations or edges. To see whether the glass itself had relaxed, each full shell's form was undone, with any missing O put back in the best of up to 25 holes. A form one hop away wasn't, and may include such a gain. It's the end of one of the lowest few hops, and others may end lower. In, Ga and Zn count as bonded to O within 2.65, 2.35 and 2.5 Å, and to H within 2.45, 2.2 and 2.25. A bond to O is broken or made if it passes that by 0.15 Å on both sides. Coordinates are in Å from the O, the vacant site, the H or the middle of two H.", "film's_making": "The film is modelled by 8 cubic, periodic and stoichiometric cells of 180 atoms, with no surface and no hydrogen of their own. A learned potential cooled each from a melt, at 10 K/ps from 1,900 to 700 K, at no pressure. r²SCAN relaxed the cells to zero pressure, though a cube keeps a shear stress of about 1 GPa, and aged them: it put a vacancy (neutral, and +2) or a proton at each O, or a hydride beside each metal atom, relaxed, undid that and relaxed again, and kept any form that was over 0.04 eV lower with no O–O or metal–metal bond. A wider search can still find lower ones. A sputtered or ALD film isn't made so, and its structure may differ.", "known_errors": "At 34 sites r²SCAN's search was repeated with twice the effort and another seed. Of their 60 forms, 49 kept their energy within 0.05 eV. Seven came out lower, by up to 0.4 eV (about 30% of r²SCAN's gap), and four higher, by up to 0.75. Forms in five compositions were relaxed again in cells eight times as large, in r²SCAN at the lower cutoff and with no new search. Some bare vacancies then gave their electrons to the band, and fell by 0.4 to 1.5 eV (30% of r²SCAN's gap or more), so the small cell can hold forms that a film wouldn't. They were all three neutral ones whose filled level lay within 0.3 eV of the conduction edge, three of 13 from there to 0.7, and seven of nine at +1 within 0.6, but none of 13 deeper forms. With electrons kept at the defect, 39 levels moved by 0.05 eV (root mean square; 4% of that gap), and 81 formation energies by 0.06, but 20 others, in which more than five atoms move over 0.5 Å, by 0.18 (15%). At the same structures, 16 r²SCAN levels differed in VASP by 0.04 eV, and 40 formation energies by 0.07 (root mean squares; 3 and 5% of the gap). From each method's conduction edge, 29 levels lay on average 0.57 eV higher in r²SCAN than in the RPA with G₀W₀'s edge, and 0.40 higher in HSE06 (19 and 14% of G₀W₀'s gap). DD-PBE0's and HISS's differed from the RPA's by 2 and 5% of it (root mean squares), though their gaps are 17% wider. Those tests were made before the hydroxyl was searched at −1. With about twice the starts its energy stayed within 0.05 eV at 17 of 24 sites, fell at six, by up to 0.3 eV (about 25% of r²SCAN's gap), and rose at one, by 0.4. A site then also starts from the whole cell's other minima, which lowered about one in eight, by a median of 0.3 eV and up to 1.2. Others may be missed by as much. In cells eight times as large, 20 forms with two electrons trapped beside one H were relaxed again too. Five of the nine whose filled level lay over r²SCAN's conduction edge or within 0.3 eV of it gave them to the band, but none of 11 deeper ones. With their electrons kept, their levels moved by 0.05 eV (root mean square; 3% of r²SCAN's gap). With the hydroxyl, 13 r²SCAN levels differed in VASP by 0.02 eV (2% of the gap), and 11 lay on average 0.57 eV over the RPA's, HSE06's 0.36 over, DD-PBE0's 0.04 under and HISS's 0.06 over (19, 12, 1 and 2% of G₀W₀'s gap). The correction for images puts its whole charge at the H, which by a model of two point charges lowers its level by about 0.02 eV.", "lab_check": "We found no measured thermodynamic level or formation energy of this defect in an amorphous film, so those and their trends with composition are unchecked. r²SCAN and HSE06 make H a shallow donor in crystalline ZnO, In₂O₃ and β-Ga₂O₃, as H or muonium is observed to be, while DD-PBE0 and HISS put its (+1/−1) level 0.3 eV under β-Ga₂O₃'s conduction edge. In dense amorphous InGaZnO₄ each method makes the lowest H⁺ stabler than the lowest H⁻ up to the conduction edge, in all eight cells, and in HSE06 no neutral atom was stable at any of 58 sites, as measured carriers and muons imply. A hydroxyl beside two trapped electrons, which was searched after that check, is stabler than the cell's lowest H⁺ at the edge in one of them in DD-PBE0 and HISS, and in none in r²SCAN or HSE06. With no bar set, H⁻'s filled level there (at the 50 or so sites where it stood out from the valence band) was on average 27% shallower in HSE06 than a measured state that grows with H but may be OH's, and 3 to 6% deeper in HISS and DD-PBE0. Five of hydrogen's harmonic wavenumbers in crystalline ZnO and In₂O₃ were 5.3% from measured ones in r²SCAN (root mean square, with the stretches' anharmonicity taken out), which just misses our bar of 5%. HSE06's gap of amorphous InGaZnO₄ is 21% under measured ones, and DD-PBE0's and HISS's are 8 to 9% over.", "cell": {"atoms": "In12 Ga60 O108", "side_Å": 12.96, "film's_density_g/cm³": 5.5}, "site": "cell 5, site 150, an O that was chosen at random, apart from its cell's others", "cell's_gap_eV": {"r²SCAN": 2.15, "HSE06": 3.26, "DD-PBE0": 4.45, "HISS": 4.27, "HSE06, relaxed": 3.32}, "calculated_static_permittivity_in_the_correction": 11.8, "charges": [{"charge": "+1", "starting_structures": "63, of which 15 went to another place or bonding", "hydrogen_is": "a hydroxyl", "hydrogen": [{"nearest_O_Å": 0.992, "next_O_Å": 1.77, "between_those_O_Å": 2.76, "nearest_O's_metals": "Ga at 1.91 Å (4 O), Ga at 1.95 Å (5 O)", "Bader_charge_e": 0.62}], "from_the_chosen_site_Å": 2.97, "film's_change": {"furthest_move": "Ga by 0.45 Å", "bonds_broken": "1 Ga–O"}, "atoms_within_3.5_Å_xyz": "H 0.00 0.00 0.00; O -0.08 0.68 -0.71; O 0.16 -1.00 1.46; Ga -0.64 2.22 0.28; O -1.47 1.28 1.58; Ga 1.99 -1.14 1.11; Ga 0.95 0.62 -2.36; Ga -1.28 -1.36 -1.98; O 0.43 -1.19 -2.50; Ga -1.07 -2.40 1.17; O -1.85 -2.26 -0.53; O 2.57 -1.56 -0.59; O 1.03 2.86 0.79; O 2.69 0.44 1.67; In -0.86 -0.01 3.18; O -2.50 0.02 -2.19", "H's_wavenumbers_cm⁻¹": [3187, 1172, 878], "formation_energy_eV": {"r²SCAN": -0.04, "HSE06": 0.17, "DD-PBE0": 0.64, "HISS": 0.48, "HSE06, relaxed": 0.22}, "of_which_the_images'_correction_in_r²SCAN_eV": 0.13, "a_lower_form_one_hop_away": {"hop": "the proton moves to another O", "barrier_in_r²SCAN_eV": 0.37, "formation_energy_eV": {"r²SCAN": -0.12, "HSE06": 0.18, "DD-PBE0": 0.7, "HISS": 0.71, "HSE06, relaxed": 0.22}}, "to_add_for_a_free_energy_eV": {"for its H, against 0.05 bar of H₂": {"100 °C": 0.44}}}, {"charge": "0", "searched_without": "any start from the hydroxyl beside trapped electrons, which with one electron may be a form too, and the lowest", "starting_structures": "2, of which 2 gave electrons to the conduction band", "no_form": "r²SCAN found none here, and the hybrids weren't tried."}, {"charge": "−1", "searched_as": "H⁻ on metal", "starting_structures": "45, of which 11 went to another place or bonding and 6 gave electrons to the conduction band", "hydrogen_is": "H on metal", "hydrogen": [{"nearest_O_Å": 2.342, "its_metals": "Ga at 1.58 Å (4 O), Ga at 2.11 Å (4 O)", "Bader_charge_e": -0.47}], "from_the_chosen_site_Å": 2.63, "film's_change": {"furthest_move": "Ga by 0.71 Å", "move_over_0.5_Å": "1 Ga", "bonds_broken": "1 Ga–O"}, "atoms_within_3.5_Å_xyz": "H 0.00 0.00 0.00; Ga -0.75 0.02 -1.39; Ga 0.05 -1.58 1.39; O 0.80 -0.11 2.20; O 0.82 -2.23 -0.17; O -0.93 2.23 1.05; O -0.28 1.90 -1.82; O -2.55 0.22 -0.69; O 0.77 -0.36 -2.63; In 2.26 -1.31 -1.27; O -1.41 -1.69 -1.98; Ga -0.10 1.48 2.58; Ga 0.37 2.95 -0.35; O -1.72 -1.51 1.99; Ga -2.64 1.56 0.57; O 1.72 2.56 0.80; O 2.82 0.75 -1.40; Ga 1.45 1.55 -2.63", "H's_wavenumbers_cm⁻¹": [1892, 926, 650], "highest_filled_Kohn–Sham_level_with_over_8%_on_H,_where_near_or_over_the_valence_edge_eV": {"r²SCAN": -1.77, "HSE06": -2.72, "DD-PBE0": -3.87, "HISS": -3.62, "HSE06, relaxed": -2.74}, "formation_energy_eV": {"r²SCAN": 1.24, "HSE06": 1.08, "DD-PBE0": 0.58, "HISS": 0.71, "HSE06, relaxed": 1.03}, "of_which_the_images'_correction_in_r²SCAN_eV": 0.11, "to_add_for_a_free_energy_eV": {"for its H, against 0.05 bar of H₂": {"100 °C": 0.33, "250 °C": 0.45}}}, {"charge": "−1", "searched_as": "a hydroxyl beside two trapped electrons", "starting_structures": "95, of which 14 gave electrons to the conduction band, 16 went to another place or bonding and 5 trapped their charge elsewhere in the film", "hydrogen_is": "a hydroxyl", "hydrogen": [{"nearest_O_Å": 0.97, "next_O_Å": 2.09, "between_those_O_Å": 2.57, "nearest_O's_metals": "Ga at 1.96 Å (5 O), Ga at 2.20 Å (6 O), In at 2.34 Å (4 O)", "Bader_charge_e": 0.59}], "trapped_electrons": {"of_the_highest_filled_level": "In with 4 O has 23% (and gains 0.73 e), Ga with 3 O has 16% (and gains 0.46 e)", "closest_of_those_metals": "In–Ga at 2.62 Å, against 3.34 in the perfect film"}, "from_the_chosen_site_Å": 2.39, "film's_change": {"furthest_move": "O by 1.66 Å", "move_over_0.5_Å": "3 O and 1 Ga", "bonds_broken": "1 In–O and 3 Ga–O", "bonds_made": "4 Ga–O"}, "atoms_within_3.5_Å_xyz": "H 0.00 0.00 0.00; O -0.28 -0.80 -0.47; O 0.29 -0.48 2.01; Ga -0.51 -1.94 1.10; O -1.33 1.79 0.73; O 1.28 2.13 0.46; Ga -0.53 1.16 2.33; Ga -1.38 -0.19 -2.27; Ga -0.04 2.64 -0.70; O -0.73 1.65 -2.14; In 1.47 -1.59 -1.81; O 2.30 0.38 -1.79; O -2.88 -0.18 -1.05; Ga -3.02 1.11 0.26; O 0.24 -0.48 -3.25; Ga 2.04 0.07 2.70; Ga 0.99 1.32 -3.04; O -2.21 -1.93 1.85", "H's_wavenumbers_cm⁻¹": [3659, 1018, 590], "trapped_electrons'_Kohn–Sham_level_eV": {"r²SCAN": -1.03, "HSE06": -1.74, "DD-PBE0": -2.79, "HISS": -2.36, "HSE06, relaxed": -1.81}, "formation_energy_eV": {"r²SCAN": 0.91, "HSE06": 0.6, "DD-PBE0": 0.11, "HISS": 0.3, "HSE06, relaxed": 0.57}, "of_which_the_images'_correction_in_r²SCAN_eV": 0.08, "to_add_for_a_free_energy_eV": {"for its H, against 0.05 bar of H₂": {"100 °C": 0.44}}, "relaxed_at_+1,_in_r²SCAN_at_the_lower_cutoff": {"over_the_form_given_at_+1_eV": 0.28, "film's_furthest_atom_from_its_first_place_Å": 1.09}}], "level_(+1/−1)_from_the_conduction_edge_eV": {"r²SCAN": 0.47, "HSE06": 0.21, "DD-PBE0": -0.27, "HISS": -0.09, "HSE06, relaxed": 0.17}, "that_level_with_each_form_at_−1_eV": {"searched as H⁻ on metal": {"r²SCAN": 0.64, "HSE06": 0.45, "DD-PBE0": -0.03, "HISS": 0.11, "HSE06, relaxed": 0.41}, "searched as a hydroxyl beside two trapped electrons": {"r²SCAN": 0.47, "HSE06": 0.21, "DD-PBE0": -0.27, "HISS": -0.09, "HSE06, relaxed": 0.17}}, "that_level_with_the_lower_forms_one_hop_away_eV": {"r²SCAN": 0.51, "HSE06": 0.21, "DD-PBE0": -0.3, "HISS": -0.2, "HSE06, relaxed": 0.17}, "stable_charge_at_the_conduction_edge,_before_any_hop": {"r²SCAN": "+1", "HSE06": "+1", "DD-PBE0": "−1", "HISS": "−1", "HSE06, relaxed": "+1"}, "those_methods_agree_on_it": false, "notes": ["In the second form at −1, the film doesn't go back once the defect is undone, but in r²SCAN stays 0.14 eV over where it began."], "note_on_the_runs": "A run of rough relaxations has up to four, with the time of all and the steps of the longest.", "run_times": ["rough r²SCAN relaxations of a search, in our DFT code, 21 runs (180 to 181 atoms): 43 to 523 s each on 8 vCPUs (AMD EPYC, Intel Xeon).", "relaxations with a learned potential, and not DFT, 2 runs (181 atoms): 7 to 9 s each on one shared H100.", "rough r²SCAN relaxations of a search, in our DFT code, 39 runs (180 to 181 atoms): 85 to 2,745 s each on 4 vCPUs (AMD EPYC, Intel Xeon).", "r²SCAN relaxation and single point, in our DFT code, 5 runs (180 to 181 atoms): 167 to 442 s each on 8 vCPUs (AMD EPYC, Intel Xeon).", "single points in HSE06, DD-PBE0, HISS, with the search for lower states, in our DFT code (181 atoms): 807 s on 16 vCPUs (AMD EPYC).", "HSE06 relaxation and single point, in our DFT code (181 atoms): 1,066 s on 16 vCPUs (Intel Xeon).", "r²SCAN force constants by finite differences, in our DFT code, 3 runs (181 atoms): 409 to 853 s each on 8 vCPUs (AMD EPYC, Intel Xeon).", "single points in HSE06, DD-PBE0, HISS, with the search for lower states, in our DFT code, 3 runs (180 to 181 atoms): 40 to 63 s each on one H100.", "HSE06 relaxation and single point, in our DFT code, 3 runs (180 to 181 atoms): 22 to 30 s each on one H100.", "the molecule H₂ in each method, in our DFT code (2 atoms): 52 s on one H200.", "single points in r²SCAN, HSE06, DD-PBE0, HISS, with the search for lower states, in our DFT code (180 atoms): 133 s on one H100.", "single points in HSE06, with the search for lower states, in our DFT code (180 atoms): 40 s on one H100."]}